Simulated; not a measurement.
{"formula": "Rb2I2Br5", "space_group": "P1", "property": "Bader charges", "method": {"name": "r²SCAN+rVV10, with Bader's analysis of the density", "program": "our DFT code", "known_error": "In our tests on over 100 crystals, our DFT code's and VASP's mean charges of an element differed by 0.01 e in the median, and by about 0.3 e at most, in perchlorates, where our DFT code's match a calculation with all the electrons."}, "notes": ["Sites are numbered by element in the order of the structure's list, and are given only where an element's atoms differ by 0.05 e or more.", "A Bader charge is not an oxidation state: in a salt it's usually smaller, and in an alloy it also counts how the atoms share the space.", "Our own script averages the atoms' charges, and gives any maximum of the density on a bond between two like atoms of a non-metal or metalloid to those atoms.", "The values leave out spin–orbit coupling.", "The remaining notes are on the crystal's structure and ground state.", "The gap of a halide in r²SCAN+rVV10 is typically 25 to 35% too narrow, by our tests.", "With spin–orbit coupling a gap in r²SCAN+rVV10 is usually too narrow, so it needn't be nearer the real one than the gap without."], "caution": "The crystal's structure or ground state is in some doubt; see the notes after the results.", "values": {"mean_charges_e": {"Rb": 0.87, "I": 0.3, "Br": -0.46}, "charges_of_unlike_sites_e": {"I1": 0.14, "I2": 0.76, "I3": 0.13, "I4": 0.15, "Br1": -0.41, "Br2": -0.39, "Br3": -0.51, "Br4": -0.53, "Br5": -0.45, "Br6": -0.5, "Br7": -0.45, "Br8": -0.45, "Br9": -0.55, "Br10": -0.41}, "mean_basin_volumes_Å3": {"Rb": 29.6, "I": 40.7, "Br": 39.0}}, "structure": {"cell": {"a": 6.258, "b": 10.432, "c": 10.839, "alpha": 84.69, "beta": 77.96, "gamma": 92.65}, "sites": [["Rb", "1a", 0, 0, 0], ["Rb", "1a", 0.2241, 0.7153, 0.4919], ["Rb", "1a", 0.4281, 0.5244, 0.959], ["Rb", "1a", 0.6495, 0.2409, 0.4951], ["I", "1a", -0.0283, 0.3994, 0.6919], ["I", "1a", 0.3677, 0.1302, 0.2373], ["I", "1a", 0.4245, 0.8677, 0.776], ["I", "1a", 0.8658, 0.6275, 0.2282], ["Br", "1a", 0.0543, 0.2818, 0.187], ["Br", "1a", 0.1325, 0.0632, 0.4715], ["Br", "1a", 0.2509, 0.7768, 0.1617], ["Br", "1a", 0.045, 0.7111, 0.8372], ["Br", "1a", 0.2637, 0.2557, 0.7774], ["Br", "1a", 0.4835, 0.4796, 0.2953], ["Br", "1a", 0.6067, 0.2106, 0], ["Br", "1a", 0.6644, 0.9684, 0.3024], ["Br", "1a", 0.6726, 0.5585, 0.6143], ["Br", "1a", 0.7869, 1.0251, 0.7291]], "relaxed_in": "r²SCAN+rVV10", "starting_structure": "a calculated one from the Open Quantum Materials Database"}, "ground_state": {"method": "r²SCAN+rVV10", "program": "our DFT code", "energy_above_hull_meV_per_atom": 36, "magnetic_order": "none"}, "notes_on_the_results": {"notes": ["The basins leave out 2% of the cell, where the density is under 0.001 electrons per bohr³.", "The remaining notes are on the crystal's structure and ground state.", "The crystal's relaxation moved far from the starting structure."]}, "run_times": {"this_property": ["Our DFT code, r²SCAN+rVV10 single point with Bader charges (18 atoms, 60 k-points): 23 s on 16 vCPUs (AMD EPYC)."]}}